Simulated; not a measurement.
{"formula": "LaNiPdGa", "space_group": "R3m", "property": "plasma frequency and Fermi velocity", "method": {"name": "r²SCAN", "program": "The DFT code and BoltzTraP2 26.3.1", "known_error": "In our tests on 28 metals, its plasma frequencies missed the measured ones by 13% in the median and were mostly too high, most of all in the magnets Fe and FeSn, at 1.7 and 2.6 times the measured."}, "notes": ["BoltzTraP2 interpolated the bands from 280 irreducible k-points. The sums over the Fermi surface are at 300 K, without spin–orbit coupling. The plasma frequency is Drude's, unscreened. All electrons are taken to have one mean free path λ, which isn't calculated. Correlations that make electrons heavier are left out."], "values": {"plasma_frequency_eV": 4.87, "rms_fermi_velocity_1e5_m_per_s": 5.26, "resistivity_times_mean_free_path_1e-16_ohm_m2": 12.3, "lowest_plasma_frequency_eV": 3.38, "highest_plasma_frequency_eV": 5.47, "resistivity_times_mean_free_path_along_best_axis_1e-16_ohm_m2": 10.2, "resistivity_times_mean_free_path_along_worst_axis_1e-16_ohm_m2": 20.9}, "structure": {"cell": {"a": 4.279, "c": 14.776}, "sites": [["La", "3a", 0, 0, 0], ["Ni", "3a", 0, 0, 0.2009], ["Pd", "3a", 0, 0, 0.796], ["Ga", "3a", 0, 0, 0.5107]], "relaxed_in": "r²SCAN", "starting_structure": "a calculated one from the Alexandria database"}, "ground_state": {"method": "r²SCAN", "program": "dft", "energy_above_hull_meV_per_atom": 51, "magnetic_order": "none"}, "notes_on_the_results": {"notes": ["The plasma frequency is 5.47 eV in the ab plane and 3.38 along c, with a root mean square of 4.87. On their own k-mesh, these sums have 0.64 states per eV and atom at the Fermi level.", "The resistivity times λ is 10.2 × 10⁻¹⁶ Ω m² in the ab plane and 20.9 along c, with a harmonic mean of 12.3."]}, "run_times": {"this_property": ["r²SCAN single point with band energies, 3 runs (4 atoms, 675 k-points): from 17 s (bands at 146 k-points) to 26 s (bands at 280 k-points) on 4 vCPUs (AMD EPYC), summing to 68 s.", "BoltzTraP2, band interpolation and Boltzmann transport, 2 runs (4 atoms, 3 bands): 6 s (146 irreducible k-points) and 6 s (280 irreducible k-points) on 4 vCPUs (AMD EPYC).", "Together these used 5.3 vCPU-minutes."]}}